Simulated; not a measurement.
{"formula": "CuSbS", "space_group": "Pnma", "property": "band gap", "method": {"name": "HSE06, without phonons or spin–orbit coupling, but for the values that name the coupling", "program": "dft", "known_error": "In our tests on 80 compounds of Cu or Ag, HSE06 missed the measured gap by 0.35 eV on average, and was usually too narrow."}, "notes": ["HSE06's band edges were sought on its k-mesh, at points where the ground state's bands lie at or near their edges, and where its own levels pointed to a narrower gap. So a place that symmetry doesn't fix is usually taken from those bands, and is only rough.", "The change that spin–orbit coupling makes to the gap is from HSE06 made self-consistent with it.", "Coordinates of k are in the reciprocal axes of the conventional cell.", "The remaining notes are on the crystal's structure and ground state.", "r²SCAN puts Cu's and Ag's filled d levels too high, so such a compound's gap is typically 0.6 to 1.1 eV too narrow, and can close."], "structure": {"cell": {"a": 11.939, "b": 3.996, "c": 5.652}, "sites": [["Cu", "4c", 0.1869, 0.25, 0.0387], ["Sb", "4c", 0.0138, 0.25, 0.3227], ["S", "4c", 0.3191, 0.25, 0.3308]], "relaxed_in": "r²SCAN", "starting_structure": "a calculated one from the Alexandria database"}, "values": {"band_gap_eV": 0.62, "gap_type": "indirect, but nearly direct", "valence_top_at": "Γ", "conduction_bottom_at": "near k = (0, 0, 0.41)", "least_direct_gap_eV": 0.65, "least_direct_gap_at": "Γ", "band_gap_with_spin_orbit_eV": 0.58, "gap_type_with_spin_orbit": "indirect", "least_direct_gap_with_spin_orbit_eV": 0.61}, "ground_state": {"method": "r²SCAN", "program": "dft", "energy_above_hull_meV_per_atom": 39, "band_gap_eV": 0.0, "band_gap_with_spin_orbit_eV": 0.0, "magnetic_order": "none"}, "notes_on_the_results": {"notes": ["The structure was relaxed as a metal's, since r²SCAN leaves it no gap."]}, "run_times": {"this_property": ["HSE06 single point with band energies, 6 runs (12 atoms): from 26 s (18 k-points, bands at 7 k-points) to 37 s (36 k-points, bands at 6 k-points) on 16 vCPUs (AMD EPYC), summing to 3.1 min.", "HSE06 single point, 3 runs (12 atoms): from 28 s (18 k-points) to 1.9 min (64 k-points) on 16 vCPUs, summing to 3.3 min.", "HSE06+SOC single point with band energies, 2 runs (12 atoms, 36 k-points): 2.3 min (bands at 1 k-point) and 4.0 min (bands at 4 k-points) on 32 vCPUs (AMD EPYC).", "Together these used 5.1 vCPU-hours."]}}